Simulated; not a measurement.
{"formula": "TiRuSi", "space_group": "Pnma", "property": "Seebeck coefficient against doping and temperature", "of": {"carriers": "electrons"}, "method": {"name": "Boltzmann equation at a constant relaxation time, on r²SCAN's bands with spin–orbit coupling", "program": "The DFT code and BoltzTraP2 26.3.1", "known_error": "In our tests on six undoped semimetals at 300 K, it had the wrong sign in four, and missed the measured coefficients by 9 to 177 μV/K. In later tests with the DFT code on ScAs and WSi₂, whose bands overlap by over 1 eV, it had the right signs, and missed their small coefficients by up to 7 μV/K. Our only test on a doped crystal whose bands overlap by over 0.1 eV in r²SCAN was Cu₃SbSe₄, which is really a semiconductor, and there it missed measured coefficients by up to 340 μV/K."}, "notes": ["BoltzTraP2 interpolated the bands from 806 k-points that symmetry leaves distinct, and misses further points near the edges by about 2 meV.", "Each mass is that of one parabolic band with as many electrons and the same conductivity or Seebeck coefficient. Those are of the electrons alone, and count the undoped crystal's own among them.", "The values without an axis are for grains of all orientations side by side.", "While one sign of carrier conducts, the coefficient depends on how the relaxation time changes with energy, and not on its length. The second set of values has scattering in proportion to the density of states, which in doped crystals missed measurements by more, nearly always falling short, and sometimes had the wrong sign. Among undoped semimetals it had the measured sign in CoSi, NbP, NbAs, TaAs and ScAs, but on r²SCAN's bands not in Fe₂VAl.", "Doping only moves the Fermi level in the static crystal's bands, which is crude at 10²¹ per cm³. Phonon drag and polarons are left out, and whether the crystal can be so doped or so heated isn't calculated.", "The remaining notes are on the crystal's structure and ground state.", "The crystal lies 55 meV per atom above another structure of this formula, a measured one (COD 1523929) in space group Ima2.", "A real form can lie above another if it is made at high pressure or temperature. DFT can also misrank two forms, as r²SCAN puts rutile above anatase, and hcp Co above bcc."], "caution": "Some of these results are doubtful; see the notes after them.", "structure": {"cell": {"a": 6.122, "b": 3.973, "c": 7.114}, "sites": [["Ti", "4c", 0.0086, 0.25, 0.1922], ["Ru", "4c", 0.163, 0.25, 0.5559], ["Si", "4c", 0.2775, 0.25, 0.8796]], "relaxed_in": "r²SCAN", "starting_structure": "a calculated one from the Materials Project"}, "values": {"net_doping_per_cm3": [1e+18, 1e+19, 1e+20, 1e+21], "seebeck_coefficient_microvolt_per_K": {"300 K": [-24, -25, -26, -36], "600 K": [-30, -30, -34, -55], "900 K": [-22, -23, -25, -47]}, "seebeck_coefficient_with_scattering_by_density_of_states_microvolt_per_K": {"300 K": [6, 6, 5, 3], "600 K": [12, 12, 11, 6], "900 K": [7, 7, 7, 4]}, "seebeck_coefficient_by_axis_microvolt_per_K": {"a": {"300 K": [-58, -58, -59, -69], "600 K": [-85, -85, -88, -99], "900 K": [-76, -77, -79, -95]}, "b": {"300 K": [-10, -11, -13, -26], "600 K": [-8, -9, -11, -29], "900 K": [10, 10, 7, -12]}, "c": {"300 K": [-19, -19, -19, -20], "600 K": [-17, -17, -20, -43], "900 K": [-16, -16, -18, -41]}}, "conductivity_over_relaxation_time_1e18_per_ohm_m_s": {"300 K": [37, 37, 38, 47], "600 K": [42, 42, 42, 50], "900 K": [50, 50, 51, 55]}, "conductivity_over_relaxation_time_by_axis_1e18_per_ohm_m_s": {"a": {"300 K": [24, 24, 26, 40], "600 K": [30, 30, 31, 43], "900 K": [39, 39, 40, 48]}, "b": {"300 K": [42, 42, 42, 48], "600 K": [46, 46, 47, 51], "900 K": [54, 54, 54, 55]}, "c": {"300 K": [45, 45, 46, 51], "600 K": [49, 49, 49, 55], "900 K": [58, 58, 59, 62]}}, "undoped_seebeck_coefficient_microvolt_per_K": {"300 K": -24, "600 K": -30, "900 K": -22}, "undoped_seebeck_coefficient_with_scattering_by_density_of_states_microvolt_per_K": {"300 K": 6, "600 K": 12, "900 K": 7}, "undoped_seebeck_coefficient_by_axis_microvolt_per_K": {"a": {"300 K": -57, "600 K": -85, "900 K": -76}, "b": {"300 K": -10, "600 K": -8, "900 K": 10}, "c": {"300 K": -19, "600 K": -17, "900 K": -16}}, "undoped_conductivity_over_relaxation_time_1e18_per_ohm_m_s": {"300 K": 37, "600 K": 42, "900 K": 50}, "undoped_conductivity_over_relaxation_time_by_axis_1e18_per_ohm_m_s": {"a": {"300 K": 24, "600 K": 30, "900 K": 39}, "b": {"300 K": 42, "600 K": 46, "900 K": 54}, "c": {"300 K": 45, "600 K": 49, "900 K": 58}}, "undoped_carriers_of_each_sign_per_cm3": {"300 K": 6.2e+20, "600 K": 8.2e+20, "900 K": 1.2e+21}, "fermi_level_above_the_conduction_band_bottom_eV": {"300 K": [0.12, 0.12, 0.13, 0.18], "600 K": [0.11, 0.11, 0.11, 0.16], "900 K": [0.1, 0.1, 0.1, 0.15]}, "conductivity_mass_in_electron_masses": {"300 K": [1.2, 1.2, 1.3, 1.3], "600 K": [1.3, 1.3, 1.3, 1.4], "900 K": [1.5, 1.5, 1.5, 1.5]}, "seebeck_mass_in_electron_masses": {"300 K": [2.7, 2.7, 2.8, 3.6], "600 K": [3.2, 3.3, 3.3, 3.5], "900 K": [3.2, 3.2, 3.2, 3.3]}, "highest_power_factor_over_relaxation_time_1e10_W_per_m_K2_s": {"300 K": 6.0, "600 K": 15, "900 K": 12}, "doping_at_that_power_factor_per_cm3": {"300 K": 1e+21, "600 K": 1e+21, "900 K": 1e+21}, "seebeck_coefficient_at_that_power_factor_microvolt_per_K": {"300 K": -36, "600 K": -55, "900 K": -47}, "overlap_of_these_bands_eV": 0.32}, "ground_state": {"method": "r²SCAN", "program": "dft", "energy_above_hull_meV_per_atom": 55, "magnetic_order": "none"}, "notes_on_the_results": {"notes": ["The undoped crystal's own electrons and holes change the coefficient by 10 μV/K or more up to 10²¹ per cm³ at 300 K, up to 10²¹ at 600 K and up to 10²¹ at 900 K, and the second set's often at heavier doping and lower temperature too. Those values hang on the overlap, and on giving electrons and holes the same relaxation time. HSE06 gives these bands no gap.", "The bands have an overlap of 0.32 eV, against an overlap of 0.33 eV without spin–orbit coupling. A narrow gap or an overlap can change much with the method, and these results with it.", "Within 0.3 eV of their bottom, the conduction bands have minima at the zone-boundary point k = (0, 0.5, 0) (one valley, shared by 2 bands), at a point near k = (0.28, 0.06, 0.02) (4 valleys, 0.21 eV higher) and at the zone-boundary point k = (0.5, 0, 0) (one valley, 0.28 eV higher). Here k is in the reciprocal axes of the conventional cell. Valleys with a barrier of under 15 meV between them count as one.", "If the real crystal has a gap, even HSE06 may leave it too narrow or closed, since the structure was relaxed without one, which can move the bonds that set it.", "The undoped values hang on the overlap, and the coefficient above all on the assumption that electrons and holes have the same relaxation time. At 300, 600 and 900 K the two sets disagree even in its sign, so the bands alone don't settle it.", "The highest power factor is sought among the dopings of 10¹⁷ to 10²¹ per cm³ that give the coefficient the carriers' own sign, and leave the Fermi level within 0.5 eV of the overlap. At 300, 600 and 900 K it is still rising at one of those limits. At 300, 600 and 900 K its coefficient is under 100 μV/K in size, so the carriers' own conduction of heat would leave a poor thermoelectric."]}, "run_times": {"this_property": ["r²SCAN+SOC single point with band energies, 5 runs (12 atoms, 320 k-points): from 28 s (bands at 52 k-points) to 59 s (bands at 252 k-points) on 16 vCPUs (AMD EPYC), summing to 3.6 min.", "BoltzTraP2, band interpolation and Boltzmann transport (12 atoms, 16 bands, 806 irreducible k-points): 27 s on 4 vCPUs (Intel Xeon).", "BoltzTraP2, band interpolation and search for valleys (12 atoms, 16 bands, 806 irreducible k-points): 21 s on 4 vCPUs (Intel Xeon).", "Together these used 61 vCPU-minutes."]}}